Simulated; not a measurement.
{"material": "Cmcm HfTe₅(010) on I4/mcm Ta₂Si(211)", "family": "joints between two conductors", "design": {"substrate": "Ta2Si", "film": "HfTe5", "fit": 1}, "method": "One abrupt interface between two stoichiometric slabs in vacuum, at 0 K, with the film strained to the substrate. Indices are on the axes of each space group's standard setting. Each crystal was relaxed beforehand in r²SCAN+rVV10 in VASP. The learned potential PET-MAD ranked its faces and endings, and with D3 chose the arrangement, and but for magnetic metals and some other magnets set the film's thinning and inner displacements and each slab's far face, which DFT holds as they are. r²SCAN+rVV10 in our DFT code (PAW, 480 eV, dipole correction) relaxed up to 6 Å on each side of the interface, and the same atoms of each slab alone, for up to three pairs of endings. The values are those of the pair with the highest work of separation less the cost of its two cuts, which is the potential's less what the bare slabs gain in DFT.", "check_against_measurements": {"summary": "The works were compared with published values for 30 pairs. The 6 pairs of solid elements, whose values rest on estimated surface energies, were 0.27 J/m² off (root mean square), but the 24 of a metal on a carbide, nitride or boride, mostly measured as liquid drops and then raised by 28% (the median by which the solid metals' calculated surface energies exceed their liquids' measured surface tensions), were 1.3 J/m² too high on average, and their differences hardly beat predicting none (1.15 against 1.26 J/m²). The work functions of 41 faces, nearly all of elements, were 0.31 eV off, and 0.11 eV too low on average. Works between other compounds, and the distance, are unchecked. About a fifth of the library was added after this comparison: most of its magnets, ordered alloys and semimetals, every crystal of over 24 atoms, and those with Pr, Nd or a noble gas.", "properties": {"work of separation": {"bar": "missed, with an error in a change of 1.18 J/m², against a bar of 0.45 and 1.44 for predicting no change", "least_change_taken_as_resolved": "1.45 J/m²"}, "contact potential": {"bar": "missed, with an error in a change of 0.41 eV, against a bar of 0.30 and 0.82 for predicting no change", "least_change_taken_as_resolved": "0.45 eV"}}}, "warnings": ["Nothing tests how far the two crystals would react in time, or whether this interface could be grown. Other faces, endings or oxygen contents can give very different values."], "caution": "Some of these results are doubtful; see the notes after them.", "substrate": {"formula": "Ta2Si", "space_group": "I4/mcm", "lattice_lengths_A": [6.152, 6.152, 5.042], "face": "(211)", "cells_in_the_ending": 1, "outer_planes_before_relaxing": "TaSi, Ta₂ at 0.6 Å, TaSi at 1.1 Å, TaSi at 2.5 Å", "on_the_relaxed_bare_face": "each element's outermost atom lies at a depth of 0.0 Å for Si and 0.5 Å for Ta", "bare_work_function_eV": 4.46}, "film": {"formula": "HfTe5", "space_group": "Cmcm", "lattice_lengths_A": [3.994, 14.745, 13.71], "face": "(010)", "cells_in_the_ending": 1, "outer_planes_before_relaxing": "Te₂, HfTe at 1.5 Å, Te₂ at 2.1 Å", "on_the_relaxed_bare_face": "each element's outermost atom lies at a depth of 0.0 Å for Te and 1.7 Å for Hf", "note": "The lattice lengths are the unstrained crystal's, and the bare levels the strained film's.", "bare_work_function_eV": 4.5}, "fit": "3 cells of HfTe₅(010) on 4 of Ta₂Si(211), with [100] along [10-2], in 158.0 Å² and 192 atoms; the film is strained by +0.8% and −4.6% in the plane and +1.2% along its normal", "values": {"work_of_separation_J_per_m2": 1.33, "shortest_distance_across_A": 2.68, "contact_potential_eV": 0.04}, "standard_errors": {}, "definitions": {"work_of_separation_J_per_m2": "The energy to part the interface into two relaxed slabs, with the film still strained.", "shortest_distance_across_A": "The shortest distance between an atom of the substrate and one of the film.", "contact_potential_eV": "The film's work function less the substrate's, on the bare faces that join."}, "search": ["the learned potential PET-MAD, with D3's dispersion, relaxed 32 placings, and has a work of separation of 1.53 J/m² for this one", "Ta₂Si ends, before relaxing and in one cell of its face, in TaSi, Ta₂ at 0.6 Å, TaSi at 1.1 Å, TaSi at 2.5 Å", "HfTe₅ ends, before relaxing and in one cell of its face, in Te₂, HfTe at 1.5 Å, Te₂ at 2.1 Å"], "other_endings": [], "bonding": "shortest distance across 2.68 Å (Te–Ta, the film's atom first); contacts within 1.17 times their covalent radii and 0.7 Å of both atoms' shortest: Te–Ta 13.3 per nm² at 2.68–3.33 Å, Te–Si 2.5 per nm² at 2.84–2.91 Å, Hf–Si 0.6 per nm² at 3.10 Å", "structure": {"cell_A": [[8.82, 7.858, 0.0], [-11.292, 7.858, 0.0], [0.0, 0.0, 40.32]], "symbols": "Si Ta Ta Ta Ta Si Si Ta Ta Ta Ta Si Si Ta Ta Ta Ta Si Si Ta Ta Ta Ta Si Si Ta Ta Ta Ta Si Si Ta Ta Ta Ta Si Si Ta Ta Ta Ta Si Si Ta Ta Ta Ta Si Si Ta Ta Ta Ta Si Si Ta Ta Ta Ta Si Si Ta Ta Ta Ta Si Si Ta Ta Ta Ta Si Si Ta Ta Ta Ta Si Si Ta Ta Ta Ta Si Si Ta Ta Ta Ta Si Si Ta Ta Ta Ta Si Si Ta Ta Ta Ta Si Si Ta Ta Ta Ta Si Si Ta Ta Ta Ta Si Si Ta Ta Ta Ta Si Te Te Te Hf Te Te Te Te Hf Te Te Te Te Te Te Hf Te Te Te Te Hf Te Te Te Te Te Te Hf Te Te Te Te Hf Te Te Te Te Te Te Hf Te Te Te Te Hf Te Te Te Te Te Te Hf Te Te Te Te Hf Te Te Te Te Te Te Hf Te Te Te Te Hf Te Te Te", "substrate_atoms": 120, "positions_from_the_learned_potential_A": [[6.93, 7.55, 7.23], [-5.6, 11.07, 7.75], [-3.16, 13.06, 8.02], [-5.71, 8.03, 8.05], [-3.15, 9.95, 8.37], [5.63, 5.76, 8.33], [4.4, 3.93, 9.81], [6.94, 7.49, 9.94], [-5.66, 9.54, 10.32], [-4.4, 12.28, 10.39], [4.37, 6.38, 10.69], [-3.13, 9.98, 10.96], [-4.38, 8.16, 12.16], [-6.85, 11.79, 12.38], [-4.35, 13.8, 12.75], [-1.85, 8.59, 12.8], [-4.43, 10.61, 13.15], [4.42, 6.36, 13.36], [-3.09, 12.4, 14.58], [-4.32, 8.15, 14.8], [-1.83, 10.13, 15.17], [-5.6, 12.85, 15.22], [-3.12, 14.88, 15.51], [-4.33, 10.6, 15.77], [-5.61, 8.8, 17.03], [-3.01, 12.49, 17.19], [5.71, 6.51, 17.52], [-3.17, 9.3, 17.77], [-5.62, 11.25, 17.85], [-3.12, 14.94, 18.14], [1.9, 7.55, 7.23], [0.67, 3.21, 7.75], [3.11, 5.21, 8.02], [-10.73, 8.03, 8.05], [-8.18, 9.95, 8.37], [0.6, 5.76, 8.33], [-0.63, 3.93, 9.81], [1.91, 7.49, 9.94], [0.61, 1.69, 10.32], [1.86, 4.42, 10.39], [-0.66, 6.38, 10.69], [-8.16, 9.98, 10.96], [-9.4, 8.16, 12.16], [-0.58, 3.93, 12.38], [1.91, 5.94, 12.75], [-6.88, 8.59, 12.8], [1.84, 2.76, 13.15], [-0.6, 6.37, 13.37], [3.17, 4.55, 14.59], [-9.34, 8.14, 14.78], [-6.86, 10.14, 15.13], [0.67, 4.99, 15.25], [3.15, 7.03, 15.56], [1.93, 2.72, 15.78], [0.64, 0.92, 16.98], [3.18, 4.59, 17.19], [0.8, 6.63, 17.42], [-8.17, 9.21, 17.71], [0.61, 3.4, 17.87], [3.21, 7.0, 18.28], [-8.15, 7.55, 7.23], [-0.57, 11.07, 7.75], [-6.95, 5.21, 8.02], [-0.68, 8.03, 8.05], [1.88, 9.95, 8.37], [-0.63, 13.62, 8.33], [-1.87, 11.78, 9.81], [-8.14, 7.49, 9.94], [-0.63, 9.54, 10.32], [0.63, 12.28, 10.39], [-1.89, 14.23, 10.69], [1.89, 9.98, 10.96], [0.65, 8.16, 12.16], [-1.82, 11.79, 12.38], [-8.15, 5.94, 12.75], [3.17, 8.59, 12.8], [0.59, 10.62, 13.13], [-1.84, 14.22, 13.35], [1.93, 12.42, 14.56], [0.7, 8.19, 14.81], [3.19, 10.13, 15.13], [-0.57, 12.89, 15.23], [-6.92, 7.03, 15.6], [0.67, 10.63, 15.74], [-0.58, 8.81, 17.14], [1.98, 12.48, 17.13], [-0.56, 14.34, 17.62], [1.96, 9.33, 17.53], [-0.62, 11.3, 17.88], [-6.8, 7.07, 18.29], [-3.12, 7.55, 7.23], [-4.36, 3.21, 7.75], [-1.92, 5.21, 8.02], [4.35, 8.03, 8.05], [-1.91, 2.09, 8.37], [-4.43, 5.76, 8.33], [3.16, 11.78, 9.81], [-3.11, 7.49, 9.94], [4.4, 9.54, 10.32], [-3.17, 4.42, 10.39], [-5.68, 6.38, 10.69], [-1.9, 2.12, 10.96], [5.68, 8.16, 12.16], [-5.61, 3.93, 12.38], [-3.12, 5.94, 12.75], [-0.62, 0.73, 12.8], [-3.19, 2.77, 13.13], [-5.64, 6.37, 13.36], [-1.86, 4.58, 14.6], [5.72, 8.16, 14.79], [-0.58, 2.31, 15.08], [-4.37, 5.01, 15.2], [-1.86, 7.06, 15.58], [-3.11, 2.74, 15.71], [4.43, 8.75, 17.11], [-1.85, 4.59, 17.24], [-4.31, 6.48, 17.51], [-1.86, 1.34, 17.46], [-4.46, 3.41, 17.76], [-1.85, 7.03, 18.24], [2.1, 5.54, 33.08], [0.3, 7.64, 33.09], [-4.46, 10.53, 31.76], [-0.28, 5.28, 31.39], [-1.48, 9.85, 31.07], [-4.5, 13.81, 31.07], [-1.8, 7.24, 29.81], [1.24, 3.33, 29.8], [-2.98, 11.83, 29.52], [1.19, 6.6, 29.16], [-2.4, 14.2, 27.83], [-0.62, 12.08, 27.83], [0.61, 4.23, 25.68], [-1.17, 6.34, 25.68], [-3.0, 11.87, 23.42], [1.19, 6.64, 24.09], [0.09, 11.23, 22.93], [-2.96, 14.85, 22.96], [-0.39, 8.22, 22.33], [2.34, 4.79, 22.3], [-1.55, 13.07, 21.01], [2.62, 7.86, 21.76], [-4.39, 13.0, 19.75], [-1.88, 10.28, 20.09], [-0.84, 2.92, 33.08], [-2.64, 5.02, 33.09], [-7.4, 7.91, 31.76], [-3.22, 2.66, 31.39], [-4.42, 7.23, 31.07], [-7.44, 11.19, 31.07], [-4.74, 4.62, 29.81], [7.12, 8.57, 29.8], [-5.92, 9.21, 29.52], [-1.75, 3.98, 29.16], [-5.34, 11.58, 27.83], [-3.56, 9.46, 27.83], [6.49, 9.47, 25.68], [-4.11, 3.73, 25.68], [-6.09, 9.34, 23.52], [-1.73, 3.98, 24.14], [-3.03, 8.8, 23.34], [-6.07, 12.43, 23.02], [-2.86, 5.5, 22.16], [-0.46, 2.46, 22.17], [-4.58, 10.43, 21.24], [-0.14, 5.4, 19.69], [-7.33, 10.71, 19.94], [-4.51, 7.75, 20.06], [5.04, 8.16, 33.08], [3.24, 10.26, 33.09], [-1.52, 13.15, 31.76], [2.66, 7.9, 31.39], [1.46, 12.47, 31.07], [-10.38, 8.57, 31.07], [1.14, 9.86, 29.81], [4.18, 5.95, 29.8], [-8.86, 6.59, 29.52], [4.13, 9.22, 29.16], [-8.28, 8.96, 27.83], [-6.5, 6.84, 27.83], [3.55, 6.85, 25.68], [1.77, 8.96, 25.68], [-8.69, 6.39, 23.3], [4.13, 9.17, 24.03], [-5.68, 6.0, 22.96], [-9.1, 9.73, 23.18], [3.01, 10.95, 22.08], [5.62, 7.59, 22.16], [-7.3, 7.96, 21.21], [-2.57, 2.86, 19.63], [-9.9, 8.11, 19.97], [1.03, 12.8, 19.75]], "relaxed_positions_A": [[6.93, 7.55, 7.23], [-5.6, 11.07, 7.75], [-3.16, 13.06, 8.02], [-5.71, 8.03, 8.05], [-3.15, 9.95, 8.37], [5.63, 5.76, 8.33], [4.4, 3.93, 9.81], [6.94, 7.49, 9.94], [-5.66, 9.54, 10.32], [-4.4, 12.28, 10.39], [4.37, 6.38, 10.69], [-3.13, 9.98, 10.96], [-4.38, 8.16, 12.16], [-6.85, 11.79, 12.38], [-4.35, 13.8, 12.75], [-1.85, 8.59, 12.8], [-4.4, 10.59, 13.18], [4.41, 6.35, 13.35], [-3.1, 12.38, 14.59], [-4.37, 8.14, 14.82], [-1.84, 10.14, 15.2], [-5.62, 12.84, 15.22], [-3.13, 14.84, 15.48], [-4.33, 10.59, 15.81], [-5.67, 8.78, 17.06], [-3.05, 12.47, 17.2], [5.67, 6.47, 17.56], [-3.22, 9.25, 17.79], [-5.65, 11.2, 17.9], [-3.14, 14.88, 18.12], [1.9, 7.55, 7.23], [0.67, 3.21, 7.75], [3.11, 5.21, 8.02], [-10.73, 8.03, 8.05], [-8.18, 9.95, 8.37], [0.6, 5.76, 8.33], [-0.63, 3.93, 9.81], [1.91, 7.49, 9.94], [0.61, 1.69, 10.32], [1.86, 4.42, 10.39], [-0.66, 6.38, 10.69], [-8.16, 9.98, 10.96], [-9.4, 8.16, 12.16], [-0.58, 3.93, 12.38], [1.91, 5.94, 12.75], [-6.88, 8.59, 12.8], [1.87, 2.74, 13.18], [-0.6, 6.36, 13.37], [3.16, 4.54, 14.59], [-9.38, 8.13, 14.78], [-6.86, 10.16, 15.17], [0.66, 4.96, 15.23], [3.14, 7.01, 15.57], [1.93, 2.71, 15.81], [0.62, 0.86, 16.98], [3.17, 4.54, 17.19], [0.73, 6.59, 17.42], [-8.23, 9.13, 17.75], [0.57, 3.26, 17.92], [3.16, 6.95, 18.28], [-8.15, 7.55, 7.23], [-0.57, 11.07, 7.75], [-6.95, 5.21, 8.02], [-0.68, 8.03, 8.05], [1.88, 9.95, 8.37], [-0.63, 13.62, 8.33], [-1.87, 11.78, 9.81], [-8.14, 7.49, 9.94], [-0.63, 9.54, 10.32], [0.63, 12.28, 10.39], [-1.89, 14.23, 10.69], [1.89, 9.98, 10.96], [0.65, 8.16, 12.16], [-1.82, 11.79, 12.38], [-8.15, 5.94, 12.75], [3.17, 8.59, 12.8], [0.62, 10.59, 13.16], [-1.84, 14.21, 13.33], [1.92, 12.39, 14.58], [0.64, 8.18, 14.84], [3.18, 10.11, 15.17], [-0.61, 12.88, 15.23], [-6.93, 6.98, 15.56], [0.65, 10.62, 15.79], [-0.64, 8.79, 17.17], [1.93, 12.47, 17.18], [-0.59, 14.28, 17.7], [1.91, 9.24, 17.54], [-0.68, 11.25, 17.93], [-6.83, 7.02, 18.27], [-3.12, 7.55, 7.23], [-4.36, 3.21, 7.75], [-1.92, 5.21, 8.02], [4.35, 8.03, 8.05], [-1.91, 2.09, 8.37], [-4.43, 5.76, 8.33], [3.16, 11.78, 9.81], [-3.11, 7.49, 9.94], [4.4, 9.54, 10.32], [-3.17, 4.42, 10.39], [-5.68, 6.38, 10.69], [-1.9, 2.12, 10.96], [5.68, 8.16, 12.16], [-5.61, 3.93, 12.38], [-3.12, 5.94, 12.75], [-0.62, 0.73, 12.8], [-3.17, 2.75, 13.15], [-5.64, 6.36, 13.35], [-1.87, 4.56, 14.6], [5.68, 8.14, 14.8], [-0.58, 2.31, 15.13], [-4.39, 4.97, 15.19], [-1.89, 7.03, 15.57], [-3.12, 2.72, 15.74], [4.41, 8.72, 17.18], [-1.89, 4.56, 17.24], [-4.35, 6.49, 17.5], [-1.89, 1.3, 17.45], [-4.46, 3.37, 17.79], [-1.89, 6.98, 18.22], [2.11, 5.52, 33.13], [0.31, 7.62, 33.14], [-4.45, 10.51, 31.81], [-0.26, 5.27, 31.44], [-1.46, 9.83, 31.12], [-4.48, 13.79, 31.12], [-1.78, 7.22, 29.86], [1.25, 3.31, 29.85], [-2.97, 11.81, 29.57], [1.2, 6.58, 29.21], [-2.39, 14.18, 27.88], [-0.61, 12.06, 27.88], [0.63, 4.21, 25.73], [-1.15, 6.33, 25.73], [-3.07, 11.77, 23.49], [1.21, 6.6, 24.16], [-0.01, 11.19, 23.01], [-3.02, 14.82, 23.02], [-0.32, 8.1, 22.33], [2.4, 4.77, 22.34], [-1.65, 12.97, 21.07], [2.63, 7.82, 21.8], [-4.42, 12.91, 19.79], [-1.91, 10.18, 20.13], [-0.83, 2.9, 33.13], [-2.63, 5.0, 33.14], [-7.39, 7.89, 31.81], [-3.2, 2.65, 31.44], [-4.4, 7.21, 31.12], [-7.42, 11.17, 31.12], [-4.72, 4.6, 29.86], [7.13, 8.55, 29.85], [-5.91, 9.19, 29.57], [-1.74, 3.96, 29.21], [-5.33, 11.56, 27.88], [-3.55, 9.44, 27.88], [6.51, 9.45, 25.73], [-4.09, 3.71, 25.73], [-6.11, 9.1, 23.53], [-1.73, 3.97, 24.22], [-3.03, 8.71, 23.31], [-6.04, 12.31, 23.04], [-2.95, 5.44, 22.25], [-0.45, 2.51, 22.26], [-4.63, 10.32, 21.23], [-0.06, 5.25, 19.7], [-7.43, 10.66, 19.95], [-4.69, 7.62, 20.1], [5.05, 8.14, 33.13], [3.25, 10.24, 33.14], [-1.51, 13.13, 31.81], [2.68, 7.89, 31.44], [1.48, 12.45, 31.12], [-10.36, 8.55, 31.12], [1.16, 9.84, 29.86], [4.19, 5.93, 29.85], [-8.85, 6.58, 29.57], [4.14, 9.2, 29.21], [-8.27, 8.94, 27.88], [-6.49, 6.83, 27.88], [3.57, 6.83, 25.73], [1.79, 8.95, 25.73], [-8.8, 6.34, 23.39], [4.13, 9.16, 24.07], [-5.78, 5.92, 23.08], [-9.09, 9.7, 23.21], [2.93, 10.96, 22.16], [5.6, 7.75, 22.11], [-7.4, 7.83, 21.21], [-2.6, 2.83, 19.65], [-10.01, 8.08, 20.0], [0.95, 12.76, 19.84]], "largest_force_eV_per_A": 0.072}, "notes_on_the_results": {"warnings": ["HfTe₅ has few states at its Fermi level, which its faces, strain or doping can therefore move, and it's calculated without spin–orbit coupling.", "The joined cell has rearranged, moving an atom of Te in HfTe₅ by 2.2 Å, and another search could end elsewhere.", "The crystals have begun to react or mix, and the values include that. These atoms have lost at least half of their shortest bonds to their own crystal, and are bonded to the other: 1 Te of HfTe₅ (from Hf to Ta)."]}, "run_times": ["structure search with the learned potential PET-MAD and D3 (192 atoms): 444 s on 16 vCPUs (AMD EPYC).", "r²SCAN+rVV10 relaxation of a slab in our DFT code, 3 runs (72 to 192 atoms): 111 to 766 s each on 16 vCPUs (AMD EPYC).", "r²SCAN+rVV10 single point of a slab in our DFT code (192 atoms): 484 s on 60 vCPUs (Intel Xeon).", "r²SCAN+rVV10 single point of a slab in our DFT code, 2 runs (72 to 120 atoms): 160 to 241 s each on 16 vCPUs (AMD EPYC)."]}